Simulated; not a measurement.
{"formula": "NpNiAsN", "space_group": "P4/nmm", "property": "Bader charges", "method": {"name": "r²SCAN, with Bader's analysis of the density", "program": "our DFT code", "known_error": "In our tests on over 100 crystals, our DFT code's and VASP's mean charges of an element differed by 0.01 e in the median, and by about 0.3 e at most, in perchlorates, where our DFT code's match a calculation with all the electrons."}, "notes": ["A Bader charge is not an oxidation state: in a salt it's usually smaller, and in an alloy it also counts how the atoms share the space.", "Our own script averages the atoms' charges, and gives any maximum of the density on a bond between two like atoms of a non-metal or metalloid to those atoms.", "Electrons between the atoms, as in an electride, count as an atom's unless the density has a maximum there.", "The values leave out spin–orbit coupling.", "The remaining notes are on the crystal's structure and ground state.", "A partly filled 5f shell has several states in r²SCAN, and a calculation can end in one that is up to 0.1 eV per atom above the lowest, with another gap and another ranking of the magnetic orders. In our tests, r²SCAN's volumes for metals with moments on uranium, plutonium or americium ran from 6% too small to 15% too large.", "The ground state's moments on neptunium are the spins alone, without the orbital moments that spin–orbit coupling brings. The real moments on neptunium, and their order, may be quite different, and in many such metals they vanish.", "DFT can miss strong correlation in the 5f bands of neptunium, so the real states at the Fermi level may be quite different.", "r²SCAN can give a metal moments that are too large, or that the real one lacks, and can choose the wrong order."], "values": {"mean_charges_e": {"Np": 2.02, "Ni": 0.02, "As": -0.59, "N": -1.45}, "mean_basin_volumes_Å3": {"Np": 17.8, "Ni": 12.6, "As": 20.2, "N": 11.5}}, "structure": {"origin_choice": 2, "cell": {"a": 3.948, "c": 7.96}, "sites": [["Np", "2c", 0.25, 0.25, 0.3637], ["Ni", "2a", 0.75, 0.25, 0], ["As", "2c", 0.25, 0.25, 0.847], ["N", "2b", 0.75, 0.25, 0.5]], "relaxed_in": "r²SCAN", "starting_structure": "a calculated one from the Alexandria database"}, "ground_state": {"method": "r²SCAN", "program": "our DFT code", "energy_above_hull_meV_per_atom": 0, "magnetic_order": "antiferromagnetic"}, "run_times": {"this_property": ["Our DFT code, r²SCAN single point with Bader charges (16 atoms, 392 k-points, spin-polarised): 3.5 min on 16 vCPUs (Intel Xeon)."]}}